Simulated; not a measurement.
{"formula": "C4H11GaN2S2", "space_group": "P2_1/c", "property": "Bader charges", "method": {"name": "r²SCAN+rVV10, with Bader's analysis of the density", "program": "our DFT code", "known_error": "In our tests on over 100 crystals, our DFT code's and VASP's mean charges of an element differed by 0.01 e in the median, and by about 0.3 e at most, in perchlorates, where our DFT code's match a calculation with all the electrons."}, "notes": ["Sites are numbered by element in the order of the structure's list, and are given only where an element's atoms differ by 0.05 e or more.", "A Bader charge is not an oxidation state: in a salt it's usually smaller, and in an alloy it also counts how the atoms share the space.", "Our own script averages the atoms' charges, and gives any maximum of the density on a bond between two like atoms of a non-metal or metalloid to those atoms.", "The remaining notes are on the crystal's structure and ground state.", "The gap in r²SCAN+rVV10 is typically 20 to 30% too narrow, by our tests."], "values": {"mean_charges_e": {"N": -1.12, "H": 0.16, "Ga": 1.31, "C": 0.3, "S": -1.03}, "charges_of_unlike_sites_e": {"H1": 0.03, "H2": 0.06, "H3": 0.05, "H4": 0.05, "H5": 0.41, "H6": 0.45, "H7": 0.51, "H8": 0.02, "H9": 0.09, "H10": 0.05, "H11": 0.07, "C1": 0.33, "C2": 0.28, "C3": 0.34, "C4": 0.25}, "mean_basin_volumes_Å3": {"N": 11.3, "H": 5.5, "Ga": 12.6, "C": 7.9, "S": 33.0}}, "structure": {"cell": {"a": 6.015, "b": 15.563, "c": 8.581, "beta": 104.85}, "sites": [["N", "4e", 0.2039, 0.1469, 0.394], ["N", "4e", 0.2161, 0.2051, 0.712], ["H", "4e", 0.0695, 0.6021, 0.0122], ["H", "4e", 0.0761, 0.2082, 0.0262], ["H", "4e", 0.1276, 0.7406, 0.8883], ["H", "4e", 0.1463, 0.6813, 0.1628], ["H", "4e", 0.1737, 0.0994, 0.3084], ["H", "4e", 0.1591, 0.1538, 0.7686], ["H", "4e", 0.2449, 0.2415, 0.2937], ["H", "4e", 0.3256, 0.0538, 0.5782], ["H", "4e", 0.4477, 0.6571, 0.7261], ["H", "4e", 0.4625, 0.6013, 0.0042], ["H", "4e", 0.495, 0.2403, 0.6249], ["Ga", "4e", 0.2511, 0.5029, 0.4977], ["C", "4e", -0.0105, 0.1615, 0.4418], ["C", "4e", 0.027, 0.2305, 0.57], ["C", "4e", 0.3805, 0.1145, 0.5331], ["C", "4e", 0.4307, 0.1811, 0.6658], ["S", "4e", 0.0693, 0.543, 0.6915], ["S", "4e", 0.4766, 0.6009, 0.4154]], "relaxed_in": "r²SCAN+rVV10", "starting_structure": "a measured one from the Crystallography Open Database"}, "ground_state": {"method": "r²SCAN+rVV10", "program": "our DFT code", "energy_above_hull_meV_per_atom": 96, "magnetic_order": "none"}, "run_times": {"this_property": ["Our DFT code, r²SCAN+rVV10 single point with Bader charges (80 atoms, 48 k-points): 45 s on 16 vCPUs (AMD EPYC)."]}}